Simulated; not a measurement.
{"formula": "Y6RuTe2", "space_group": "P-62m", "property": "Mössbauer parameters", "of": {"nucleus": "99Ru"}, "method": {"name": "r²SCAN+rVV10", "program": "dft", "known_error": "In our tests its isomer shifts missed 11 measured ones by 0.06 mm/s on average, of a range of 1.9."}, "notes": ["The parameters are for atoms at rest. Velocities are for the γ ray of 89.4 keV. The coupling is eQVzz, for the excited level's tabulated quadrupole moment Q of +231 mb (Stone, IAEA, INDC(NDS)-0833, 2021).", "The isomer shift is against Ru metal, from the density at the nucleus by a straight line that is fitted to the measured shifts of 11 sites. Four of those are complex ions, which we calculated in salts of our own choice. We haven't compared this nucleus's calculated couplings with measured ones.", "Spin–orbit coupling is left out, which can move the gradients at and beside Te. In our tests it moved some heavy elements' by next to nothing, and Bi's in Bi₂Se₃ by over half."], "structure": {"cell": {"a": 8.286, "c": 4.035}, "sites": [["Y", "3f", 0.3954, 0, 0], ["Y", "3g", 0.7612, 0, 0.5], ["Ru", "1a", 0, 0, 0], ["Te", "2d", "1/3", "2/3", 0.5]], "relaxed_in": "r²SCAN+rVV10", "starting_structure": "a calculated one from the Alexandria database"}, "values": {"sites": {"Ru": {"isomer_shift_mm_per_s": 0.19, "quadrupole_coupling_mm_per_s": 0.71, "Vzz_1e21_V_per_m2": 9.21, "asymmetry": 0, "Vzz_axis": "along c"}}}, "ground_state": {"method": "r²SCAN+rVV10", "program": "dft", "energy_above_hull_meV_per_atom": 1, "magnetic_order": "none"}, "notes_on_the_results": {"notes": ["By Löwdin's projections, Ru's d orbitals hold 7.53 electrons, and dxy + dx²−y² − (dxz + dyz)/2 − dz² is −0.02, with z along the axis of Vzz. These counts move charge from anions to cations, so they compare only between sites with like neighbours, and to about 0.03 electron. A positive imbalance makes Vzz more positive, but uneven p orbitals, which aren't counted, often outweigh it."]}, "run_times": {"this_property": ["r²SCAN+rVV10 single point with electric field gradients, 2 runs (9 atoms): 14 s (1,024 k-points) and 23 s (2,000 k-points) on 16 vCPUs (AMD EPYC).", "r²SCAN+rVV10 single point (9 atoms, 432 k-points): 33 s on 4 vCPUs (AMD EPYC).", "Together these used 12 vCPU-minutes."]}}